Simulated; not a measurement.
{"formula": "Ba2LaAg", "space_group": "P4mm", "property": "relaxed structure and formation energy", "method": {"name": "r²SCAN", "program": "dft", "known_error": "On alloys and other crystals with few anions or none in our tests, it missed measured formation enthalpies by 0.05 eV per atom and volumes by 1.5% on average. Its competing phases and elements may have used any of our builds. Put on one zero, their energies agreed within 0.13 meV per atom in nine of ten, but about one magnetic run in fifty ended in another state."}, "notes": ["A learned potential took the relaxation's first steps, and DFT finished it. No distortion of lower symmetry was looked for, except any that an order of spins or orbitals brings, so the crystal may be unstable against one.", "The hull is built from a list of measured and predicted phases of these elements, in the same method. Most of those were relaxed by a learned potential and then loosely by DFT, which in a few left the potential's cell as it was.", "In our tests the cohesive energies of 22 transition metals missed by 0.4 eV per atom on average, and a compound carries its elements' errors in proportion.", "The states at the Fermi level are averaged over about 0.1 eV.", "A label such as Ba1 counts that element's sites, in the structure's order.", "The formation energy is relative to bcc Ba, double hcp La and fcc Ag.", "Our list of phases has no other structure of this formula, so none was compared.", "r²SCAN can give a metal moments that are too large, or that the real one lacks, and can choose the wrong order."], "structure": {"cell": {"a": 4.058, "c": 10.444}, "sites": [["Ba", "1a", 0, 0, 0], ["Ba", "1b", 0.5, 0.5, 0.365], ["La", "1a", 0, 0, 0.6443], ["Ag", "1b", 0.5, 0.5, 0.7911]], "relaxed_in": "r²SCAN", "before_relaxation": {"source": "a calculated one from the Alexandria database", "space_group": "P4mm", "cell": {"a": 4.051, "c": 10.426}, "sites": [["Ba", "1a", 0, 0, 0], ["Ba", "1b", 0.5, 0.5, 0.3505], ["La", "1a", 0, 0, 0.642], ["Ag", "1b", 0.5, 0.5, 0.7906]]}}, "values": {"formation_energy_eV_per_atom": -0.078, "energy_above_hull_meV_per_atom": 57, "cohesive_energy_eV_per_atom": 2.8, "band_gap_eV": 0.0, "states_at_fermi_level_per_eV_per_atom": 0.85, "unenhanced_sommerfeld_coefficient_mJ_per_K2_per_mol_of_atoms": 1.99, "density_g_per_cm3": 5.04, "volume_Å3_per_atom": 42.99, "magnetic_order": "antiferromagnetic", "kind_of_order_is_decided_in_this_method": true, "net_moment_μB_per_formula_unit": 0.0, "dimensions_of_bonding": 3, "is_polar": true, "nearest_neighbours_Å": {"La–Ag": 3.25, "Ba–Ag": 3.6, "Ba–Ba": 4.06}, "neighbours": {"Ba1": "4 Ag at 3.60 Å, 1 La at 3.72 Å and 8 Ba (4 at 4.06 and 4 at 4.77 Å)", "Ba2": "8 Ba (4 at 4.06 and 4 at 4.77 Å), 4 La at 4.09 Å and 1 Ag at 4.45 Å", "La": "4 Ag at 3.25 Å, 5 Ba (1 at 3.72 and 4 at 4.09 Å) and 4 La at 4.06 Å", "Ag": "4 La at 3.25 Å and 4 Ba at 3.60 Å"}, "energy_above_that_mixture_meV_per_atom": 57}, "run_times": {"relaxation_and_ground_state": ["The learned potential PET-MAD, first guess at the structure, which DFT may not use (4 atoms): 15 s on 4 vCPUs (AMD EPYC).", "r²SCAN single point, 8 runs: from 11 s (4 atoms, 256 k-points, light settings) to 2.2 min (8 atoms, 128 k-points, spin-polarised, light settings) on 4 vCPUs, summing to 8.7 min.", "r²SCAN relaxation (4 atoms, 256 k-points, spin-polarised, 6 steps): 79 s on 4 vCPUs (AMD EPYC).", "r²SCAN relaxation, 3 runs (spin-polarised): from 32 s (4 atoms, 1,296 k-points, 3 steps) to 82 s (8 atoms, 648 k-points, 4 steps) on 16 vCPUs (AMD EPYC), summing to 2.5 min.", "r²SCAN single point with band energies (8 atoms, 648 k-points, bands at 77 k-points, spin-polarised): 51 s on 16 vCPUs (AMD EPYC).", "Together these used 95 vCPU-minutes."]}}